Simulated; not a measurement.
{"formula": "Na2PmDyTe4", "space_group": "P2/m", "property": "relaxed structure and formation energy", "method": {"name": "r²SCAN+rVV10", "program": "our DFT code"}, "notes": ["A learned potential took the relaxation's first steps, and DFT finished it. No distortion of lower symmetry was looked for, except any that an order of spins or orbitals brings, so the crystal may be unstable against one.", "The values with spin–orbit coupling rest on a further run, with no atom moved. All the others leave it out. In our tests on six compounds, our DFT code and VASP differed by 0.01 eV per atom on average in the coupling's effect on the formation energy.", "The hull is built from a list of measured and predicted phases of these elements, in the same method. Most of those were relaxed by a learned potential and then loosely by DFT, which in a few left the potential's cell as it was.", "The density takes Pm's mass number as 145.", "A label such as Na1 counts that element's sites, in the structure's order.", "The formation energy is relative to bcc Na, double hcp Pm, hcp Dy (taken without spin, though weak 5d moments would lower that metal by about 20 meV per atom in r²SCAN with 4f frozen) and trigonal Te.", "Our list of phases has no other structure of this formula, so none was compared.", "Pm and Dy are calculated as trivalent, with their 4f electrons held in the core, so those moments and levels are left out. Their PAW files are pslibrary's, regenerated with an added f projector that was set by agreement with VASP.", "Holding 4f in the core leaves false steps in formation energy from one lanthanide to the next. The energy above the hull mostly cancels these steps. A frozen 4f shell overstates the lanthanides' contraction. In our r²SCAN tests against measured cells, insulators' volumes were typically 2% too large with Pr or Nd and 1 to 2% too small with Dy to Tm, against 0.5% too large with Y, La or Lu.", "Promethium has no stable isotope, so this crystal is radioactive.", "The gap in r²SCAN+rVV10 is typically 20 to 30% too narrow, by our tests.", "With spin–orbit coupling a gap in r²SCAN+rVV10 is usually too narrow, so it needn't be nearer the real one than the gap without.", "Its values with spin–orbit coupling are our DFT code's without it, plus the changes that VASP finds in r²SCAN, since our DFT code can't add it with our PAW files that hold 4f electrons in the core."], "values": {"formation_energy_eV_per_atom": -1.572, "energy_above_hull_meV_per_atom": 2, "band_gap_eV": 1.38, "gap_is_direct": true, "least_direct_gap_eV": 1.38, "density_g_per_cm3": 5.66, "volume_Å3_per_atom": 31.69, "magnetic_order_without_4f_moments": "none", "formation_energy_with_spin_orbit_eV_per_atom": -1.558, "band_gap_with_spin_orbit_eV": 1.09, "least_direct_gap_with_spin_orbit_eV": 1.09, "dimensions_of_bonding": 3, "is_polar": false, "nearest_neighbours_Å": {"Dy–Te": 3.09, "Pm–Te": 3.14, "Na–Te": 3.19}, "neighbours": {"Na1": "6 Te at 3.24 Å [NaTe₆ octahedron, angles 86 to 94°]", "Na2": "6 Te at 3.19 Å [NaTe₆ octahedron, angles 86 to 94°]", "Pm": "6 Te at 3.14 Å [PmTe₆ octahedron]", "Dy": "6 Te at 3.09 Å [DyTe₆ octahedron]", "Te1": "1 Dy at 3.09 Å, 2 Pm at 3.14 Å and 3 Na (2 at 3.19 and 1 at 3.24 Å)", "Te2": "2 Dy at 3.09 Å, 1 Pm at 3.14 Å and 3 Na (1 at 3.19 and 2 at 3.24 Å)"}, "lowest_mixture_of_other_formulas": [{"formula": "NaDyTe2", "space_group": "R-3m", "share_of_atoms": 0.5, "formation_energy_eV_per_atom": -1.569, "structure_is_by_analogy": true}, {"formula": "NaPmTe2", "space_group": "R-3m", "share_of_atoms": 0.5, "formation_energy_eV_per_atom": -1.58, "structure_is_by_analogy": true}], "energy_above_that_mixture_meV_per_atom": 2}, "structure": {"cell": {"a": 7.687, "b": 4.44, "c": 7.859, "beta": 109.03}, "sites": [["Na", "1a", 0, 0, 0], ["Na", "1e", 0.5, 0.5, 0], ["Pm", "1f", 0, 0.5, 0.5], ["Dy", "1g", 0.5, 0, 0.5], ["Te", "2m", 0.2522, 0, 0.7399], ["Te", "2n", 0.2599, 0.5, 0.2633]], "relaxed_in": "r²SCAN+rVV10", "before_relaxation": {"source": "a calculated one from the Alexandria database", "space_group": "P2/m", "cell": {"a": 7.748, "b": 4.475, "c": 8.004, "beta": 108.87}, "sites": [["Na", "1a", 0, 0, 0], ["Na", "1e", 0.5, 0.5, 0], ["Pm", "1f", 0, 0.5, 0.5], ["Dy", "1g", 0.5, 0, 0.5], ["Te", "2m", 0.2509, 0, 0.7361], ["Te", "2n", 0.2607, 0.5, 0.2667]]}}, "notes_on_the_results": {"notes": ["Through its 6 Te, Na1 shares edges with 6 Na, 4 Pm and 2 Dy, and corners with 6 Dy. Through its 6 Te, Na2 shares edges with 6 Na, 2 Pm and 4 Dy, and corners with 6 Pm. Through its 6 Te, Pm shares edges with 6 Na, 2 Pm and 4 Dy, and corners with 6 Na. Through its 6 Te, Dy shares edges with 6 Na, 4 Pm and 2 Dy, and corners with 6 Na.", "No moments survive from a start with parallel spins.", "The band gap is direct, at Γ. The conduction bands are as low at the zone-boundary point k = (0.5, 0.5, −0.5), to within 0.01 eV. Here k is in the reciprocal axes of the conventional cell.", "In VASP's r²SCAN, the gap with spin–orbit coupling is 1.12 eV, against 1.42 eV without it. Its band edges weren't searched for again with spin–orbit coupling, so its gap with that may be too wide."], "on_the_method": {"known_error": "On compounds with a large volume per atom in our tests, it missed measured formation enthalpies by 0.06 eV per atom and volumes by 1.7% on average. Its competing phases and elements may have used any of our builds. Put on one zero, their energies agreed within 0.13 meV per atom in nine of ten, but about one magnetic run in fifty ended in another state."}}, "run_times": {"relaxation_and_ground_state": ["The learned potential PET-OMat, first guess at the structure, which DFT may not use (8 atoms): 14 s on 4 vCPUs (AMD EPYC).", "Our DFT code, r²SCAN+rVV10 single point, 2 runs (8 atoms): 20 s (36 k-points, spin-polarised) and 21 s (144 k-points) on 4 vCPUs (Intel Xeon).", "Our DFT code, r²SCAN+rVV10 relaxation (8 atoms, 36 k-points, 6 steps): 24 s on 4 vCPUs (Intel Xeon).", "Our DFT code, r²SCAN+rVV10 single point with band energies (8 atoms, 36 k-points, bands at 94 k-points): 15 s on 16 vCPUs (Intel Xeon).", "Our DFT code, r²SCAN+rVV10 single point with band energies (8 atoms, 36 k-points, bands at 25 k-points): 17 s on 4 vCPUs (Intel Xeon)."]}}